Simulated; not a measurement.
{"formula": "CsNaMnS3", "space_group": "Cmcm", "property": "magnetic ground state among collinear orders", "method": {"name": "r²SCAN+rVV10", "program": "dft", "known_error": "On metals of V to Ni other than oxides and halides in our tests, it told rightly whether a magnet has a net moment or is an antiferromagnet in 82 of 96, made strong magnets' net moments 14% too large on average, and gave moments to 13 of 22 that have no magnetic order. Its competing phases and elements may have used any of our builds. Put on one zero, their energies agreed within 0.13 meV per atom in nine of ten, but about one magnetic run in fifty ended in another state."}, "notes": ["The moments are spins alone, and a site's is that within a sphere whose radius is about 0.4 of its atom's shortest bond.", "A label such as S2 counts that element's sites, in the structure's order.", "The polarisation is averaged over about 0.1 eV.", "Without a U, r²SCAN+rVV10 can turn an insulating sulfide or selenide with moments into a metal, as r²SCAN did GaV₄S₈ in our tests, though most such metals had no gap in HSE06 either.", "r²SCAN+rVV10 can give a metal moments that are too large, or that the real one lacks, and can choose the wrong order."], "caution": "Some of these results are doubtful; see the notes after them.", "values": {"magnetic_order": "ferromagnetic", "kind_of_order_is_decided_in_this_method": false, "net_moment_μB_per_formula_unit": 3.0, "magnetisation_T": 0.23, "site_moments_μB": {"Mn": 2.89, "S2": -0.1}, "spin_polarisation_at_fermi_level_percent": 100, "whole_band_gap_of_the_insulating_spin_eV": 1.36, "list_of_orders": [{"order": "parallel spins", "energy_meV_per_magnetic_atom": 0}, {"order": "spins opposed in none of the Mn–Mn pairs at 3.50 Å, all at 7.06 Å and half at 7.18 Å", "energy_meV_per_magnetic_atom": 1.1}, {"order": "spins opposed in none of the Mn–Mn pairs at 3.50 Å, none at 7.06 Å and all at 7.18 Å", "energy_meV_per_magnetic_atom": 5.3}, {"order": "spins opposed in half of the Mn–Mn pairs at 3.50 Å, all at 7.06 Å and half at 7.18 Å", "energy_meV_per_magnetic_atom": 11.1}, {"order": "spins opposed in all of the Mn–Mn pairs at 3.50 Å, all at 7.06 Å and half at 7.18 Å", "energy_meV_per_magnetic_atom": 11.9}]}, "structure": {"cell": {"a": 7.06, "b": 12.743, "c": 6.668}, "sites": [["Cs", "4c", 0, 0.2431, 0.25], ["Na", "4c", 0, 0.9214, 0.25], ["Mn", "4c", 0, 0.5423, 0.25], ["S", "4c", 0, 0.7125, 0.25], ["S", "8e", 0.2836, 0, 0]], "relaxed_in": "r²SCAN+rVV10", "starting_structure": "a calculated one from the Alexandria database"}, "ground_state": {"method": "r²SCAN+rVV10", "program": "dft", "energy_above_hull_meV_per_atom": 81}, "notes_on_the_results": {"notes": ["By their coarse meshes of k-points, the list's energies can be several meV off.", "The magnetic order is undecided, since the lowest states are too close to rank with confidence. One of them has opposed spins and no net moment, and the values are for another.", "This is the lowest state found from 11 collinear starts. The list's distances and energies, per Mn, are from rougher runs with fewer k-points, on the structure relaxed from parallel spins. The gap depends on the order: in r²SCAN+rVV10 and on the same k-points, another state, with opposed spins and no net moment, has a gap of 0.34 eV. The list leaves out further states, from +13.2 up.", "It is a half-metal, with its gap in the minority spin."]}}